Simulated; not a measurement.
{"formula": "InAs", "space_group": "F-43m", "property": "the formation energy and the cohesive energy", "method": {"name": "the RPA on formation and cohesion, starting from the crystal as relaxed in r²SCAN+rVV10", "program": "VASP 6.6.1", "as_run": ["VASP calculated the energy by the RPA, with exact exchange, on r²SCAN's orbitals, for the structure that r²SCAN+rVV10 relaxed, and moved no atom."], "by_quantity": ["formation energy, cohesive energy: RPA"], "in_general": "Exact exchange plus correlation in the random-phase approximation (RPA), on r²SCAN's orbitals, for the relaxed crystal, its elements and most free atoms, without vibrations. It takes metals and magnets. In our tests it missed 41 measured formation enthalpies by 0.05 eV per atom on average, and r²SCAN by 0.07. Twelve light insulators' cohesive energies were 0.1 to 0.4 eV per atom below the measurements in Goldzak et al. (2022). VASP gives the exchange and correlation energies. In a second check, our DFT code repeats them for the crystal and most elements, but no free atom. Our own scripts combine and extrapolate runs with several cutoffs, k-meshes, boxes and frozen cores.", "caveats": ["The error is judged from the changes with the k-mesh and from tests against a second program. The cohesive energy's error also has an allowance for the free atoms, which is largest, and partly a guess, for an open d shell. Both errors leave out the RPA's own error.", "The RPA's orbitals, r²SCAN's and not PBEsol's, were chosen here partly because they matched measured energies and volumes slightly better, in tests that may have included this crystal."]}, "notes": ["VASP calculated the energy by the RPA, with exact exchange, on r²SCAN's orbitals, for the structure that r²SCAN+rVV10 relaxed, and moved no atom.", "The error is judged from the changes with the k-mesh and from tests against a second program. The cohesive energy's error also has an allowance for the free atoms, which is largest, and partly a guess, for an open d shell. Both errors leave out the RPA's own error. Between two forms of one formula the elements cancel, which usually leaves an error of 0.01 to 0.025 eV per atom. The calculations went as far as 216 k-points for InAs."], "values": {"formation_energy_by_the_RPA_in_eV_per_atom": -0.31, "cohesive_energy_by_the_RPA_in_eV_per_atom": 2.95}, "structure": {"cell": {"a": 6.083}, "sites": [["In", "4a", 0, 0, 0], ["As", "4c", 0.25, 0.25, 0.25]], "relaxed_in": "r²SCAN+rVV10", "starting_structure": "a measured one from the Crystallography Open Database"}, "notes_on_the_results": {"notes": ["Formation energy by the RPA: −0.31 ± 0.03 eV per atom, from fcc In (space group Fm-3m) and grey As (space group R-3m), whose energies were found beforehand. Solid In and As are as r²SCAN+rVV10 relaxed them.", "r²SCAN+rVV10 itself gives a formation energy of −0.360 eV per atom.", "Cohesive energy by the RPA: 2.95 ± 0.06 eV per atom, from free atoms, without zero-point motion. For comparison, it gives 2.47 for fcc In and 2.82 for grey As, in eV per atom.", "r²SCAN+rVV10 itself gives a cohesive energy of 3.21 eV per atom. On the same structure as the RPA, exact exchange alone gives 1.4 eV per atom. All of these leave out spin–orbit coupling, which lowers a free atom of In, whose shell is open. That alone would make a measured cohesive energy lower, by up to about 0.10 eV per atom."], "on_the_method": {"uncertainty_of_the_calculation": {"formation energy": "0.03 eV per atom", "cohesive energy": "0.06 eV per atom"}}}, "run_times": {"this_calculation": ["Choice of k-meshes: 1 s on 4 vCPUs (AMD EPYC).", "VASP, r²SCAN ground state (2 atoms, 18×18×18 k-mesh): 37 s on 16 vCPUs (AMD EPYC).", "VASP, RPA@r²SCAN total energy with its ground state (2 atoms, 32 k-points, 400 eV cutoff, all bands, 267 eV response cutoff): 1.9 min on 16 vCPUs (AMD EPYC).", "VASP, EXX@r²SCAN energy with its ground state, 2 runs (2 atoms, 32 k-points): 12 to 24 s each on 16 vCPUs (AMD EPYC).", "VASP, RPA@r²SCAN total energy at reduced cutoffs with its ground state, 3 runs (2 atoms, 320 eV cutoff, bands to 151 eV, 103 eV response cutoff): from 46 s (32 k-points) to 2.8 min (6×6×6 k-mesh) on 16 vCPUs (AMD EPYC), summing to 4.8 min.", "Together these used 2.1 vCPU-hours."]}}